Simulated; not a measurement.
{"formula": "CaUAs2", "space_group": "R-3m", "property": "relaxed structure and formation energy", "method": {"name": "r²SCAN+rVV10", "program": "dft", "known_error": "On compounds of Pa to Cm in our tests, with or without rVV10, it missed over 50 measured formation enthalpies by 0.07 to 0.08 eV per atom and 147 volumes by 2.2% on average. Its competing phases and elements may have used any of our builds. Put on one zero, their energies agreed within 0.13 meV per atom in nine of ten, but about one magnetic run in fifty ended in another state."}, "notes": ["A learned potential took the relaxation's first steps, and DFT finished it. No distortion of lower symmetry was looked for, except any that an order of spins or orbitals brings, so the crystal may be unstable against one.", "The values with spin–orbit coupling rest on a further run, with no atom moved and the spins started along c. All the others leave it out. With Pa to Cm we haven't tested the coupling's effect on the formation energy against measurement, and it can differ much between functionals and between programs.", "The hull is built from a list of measured and predicted phases of these elements, in the same method. Most of those were relaxed by a learned potential and then loosely by DFT, which in a few left the potential's cell as it was.", "In our tests the cohesive energies of Th to Cm missed by up to 1 eV per atom.", "The formation energy is relative to fcc Ca, α-U and grey As.", "Our list of phases has no other structure of this formula, so none was compared.", "A partly filled 5f shell has several states in r²SCAN, and a calculation can end in one that is up to 0.1 eV per atom above the lowest, with another gap and another ranking of the magnetic orders.", "The moments on uranium are the spins alone, without the orbital moment, which opposes the spin and is usually as large or larger. The real moments on uranium, and their order, may be quite different, or they may vanish.", "Uranium has no stable isotope, so this crystal is radioactive.", "Its gap is called direct or indirect in the zone of the magnetic cell, which is 4 times as large as the crystal's primitive cell and folds its bands.", "Its two gaps alone don't show whether spin–orbit coupling has inverted the bands.", "r²SCAN+rVV10 can choose the wrong magnetic order, or give one to a crystal that really has none."], "caution": "Some of these results are doubtful; see the notes after them.", "values": {"formation_energy_eV_per_atom": -1.279, "energy_above_hull_meV_per_atom": 0, "cohesive_energy_eV_per_atom": 4.87, "band_gap_eV": 0.12, "gap_is_direct": false, "least_direct_gap_eV": 0.21, "density_g_per_cm3": 6.87, "volume_Å3_per_atom": 25.87, "magnetic_order": "antiferromagnetic", "kind_of_order_is_decided_in_this_method": true, "net_moment_μB_per_formula_unit": 0.0, "formation_energy_with_spin_orbit_eV_per_atom": -1.288, "band_gap_with_spin_orbit_eV": 0.06, "dimensions_of_bonding": 3, "is_polar": false, "nearest_neighbours_Å": {"U–As": 2.9, "Ca–As": 3.02}, "neighbours": {"Ca": "6 As at 3.02 Å [CaAs₆ octahedron]", "U": "6 As at 2.90 Å [UAs₆ octahedron]", "As": "3 U at 2.90 Å and 3 Ca at 3.02 Å"}, "lowest_mixture_of_other_formulas": [{"formula": "Ca3U5As8", "space_group": "R-3m", "share_of_atoms": 0.571, "formation_energy_eV_per_atom": -1.242, "structure_is_by_analogy": true}, {"formula": "Ca2UAs3", "space_group": "Fddd", "share_of_atoms": 0.429, "formation_energy_eV_per_atom": -1.314, "structure_is_from": "Alexandria"}], "energy_above_that_mixture_meV_per_atom": -6}, "structure": {"cell": {"a": 4.181, "c": 20.506}, "sites": [["Ca", "3a", 0, 0, 0], ["U", "3b", 0, 0, 0.5], ["As", "6c", 0, 0, 0.2447]], "relaxed_in": "r²SCAN+rVV10", "before_relaxation": {"source": "a calculated one from the Alexandria database", "space_group": "R-3m", "cell": {"a": 4.146, "c": 20.644}, "sites": [["Ca", "3a", 0, 0, 0], ["U", "3b", 0, 0, 0.5], ["As", "6c", 0, 0, 0.2438]]}}, "notes_on_the_results": {"notes": ["Through its 6 As, Ca shares edges with 6 Ca and 6 U, and corners with 6 U. Through its 6 As, U shares edges with 6 Ca and 6 U, and corners with 6 Ca.", "The relaxed crystal is itself among the listed phases, one from Alexandria.", "In its magnetic order, a distortion strains the crystal by up to 0.5%, which is averaged out in the structure that is given.", "In r²SCAN+rVV10, a gap as narrow as this crystal's is often half the real one, or less."]}, "run_times": {"relaxation_and_ground_state": ["The learned potential PET-OMat, first guess at the structure, which DFT may not use (4 atoms): 7 s on 4 vCPUs (AMD EPYC).", "r²SCAN+rVV10 single point, 4 runs (spin-polarised): from 27 s (4 atoms, 432 k-points, light settings) to 35 s (8 atoms, 196 k-points, light settings) on 4 vCPUs (Intel Xeon), summing to 2.0 min.", "r²SCAN+rVV10 single point, 2 runs (spin-polarised, light settings): 18 s (4 atoms, 1,600 k-points) and 42 s (16 atoms, 108 k-points) on 16 vCPUs (AMD EPYC).", "r²SCAN+rVV10 relaxation, 4 runs (spin-polarised): from 45 s (4 atoms, 400 k-points, 6 steps) to 1.9 min (16 atoms, 48 k-points, 5 steps) on 16 vCPUs (AMD EPYC), summing to 5.7 min.", "r²SCAN+rVV10 single point (4 atoms, 392 k-points, light settings): 7 s on 4 vCPUs (Intel Xeon).", "r²SCAN+rVV10 single point, 6 runs (spin-polarised): from 7 s (8 atoms, 196 k-points, light settings) to 2.5 min (16 atoms, 512 k-points) on 16 vCPUs, summing to 5.5 min.", "r²SCAN+rVV10 single point with band energies, 6 runs (16 atoms, spin-polarised): from 23 s (36 k-points, bands at 15 k-points) to 2.3 min (512 k-points, bands at 40 k-points) on 16 vCPUs, summing to 8.0 min.", "r²SCAN+rVV10+SOC single point with band energies, 2 runs (16 atoms, 36 k-points): 35 s (with a search for the band edges over many further k-points) and 36 s (bands at 15 k-points) on 16 vCPUs (AMD EPYC).", "Together these used 5.8 vCPU-hours."]}}